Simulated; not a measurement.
{"formula": "AgBS2", "space_group": "P2_1", "property": "band gap under pressure", "method": {"name": "r²SCAN, from cells of slightly less and more volume with the shape and atoms relaxed, at 0 K", "program": "dft", "known_error": "In our tests of r²SCAN on nine mostly stiff crystals without moments, the gap's dE/d ln V was on average 1.0 eV from the measured one and its dE/dP 7 meV per GPa, though a soft crystal's error per GPa can be many times that."}, "notes": ["The remaining notes are on the crystal's structure and ground state.", "r²SCAN puts Cu's and Ag's filled d levels too high, so such a compound's gap is typically 0.6 to 1.1 eV too narrow, and can close."], "caution": "Some of these results are doubtful; see the notes after them.", "structure": {"cell": {"a": 4.269, "b": 4.854, "c": 7.511, "beta": 100.23}, "sites": [["Ag", "2a", 0.1778, 0, 0.1153], ["B", "2a", 0.102, 0.1016, 0.6133], ["S", "2a", 0.1599, 0.2962, 0.407], ["S", "2a", 0.2931, 0.2141, 0.8305]], "relaxed_in": "r²SCAN", "starting_structure": "a calculated one from the Alexandria database"}, "values": {"gap_slope_with_pressure_meV_per_GPa": null, "gap_slope_with_log_volume_eV": null, "least_direct_gap_slope_with_log_volume_eV": null, "hydrostatic_bulk_modulus_GPa": 30.9}, "ground_state": {"method": "r²SCAN", "program": "dft", "energy_above_hull_meV_per_atom": 72, "band_gap_eV": 1.9, "magnetic_order": "none"}, "notes_on_the_results": {"notes": ["With 2% less and more volume (steps of 0.02 in ln V), and the shape and atoms relaxed, the pressure changes by +0.68 and −0.56 GPa, which is a bulk modulus of 30.9 GPa. Each 1% of volume changes a by 0.25%, b by 0.72% and c by 0.07%, and the angles too.", "The r²SCAN gap changes by −134 meV when squeezed and by +149 meV when stretched. Those make no single slope. The squeezed side alone gives a dE/d ln V of 6.72 eV and the stretched side 7.45, and neither counts as a result.", "The least direct gap changes by −100 meV when squeezed and by +119 meV when stretched. Those make no single slope. The squeezed side alone gives a dE/d ln V of 4.99 eV and the stretched side 5.94, and neither counts as a result.", "The remaining notes are on the crystal's structure and ground state.", "The crystal lies 72 meV per atom above another structure of this formula, one built by analogy with a form of NaBS₂, in space group R3c."]}, "run_times": {"this_property": ["r²SCAN relaxation in a fixed cell, 9 runs (8 atoms, 270 k-points): from 10 s (2 steps) to 26 s (5 steps) on 16 vCPUs, summing to 2.5 min.", "r²SCAN single point with band energies, 3 runs (8 atoms, 75 k-points, bands at 77 k-points): 17 s each on 4 vCPUs (Intel Xeon), summing to 51 s.", "Together these used 44 vCPU-minutes."]}}